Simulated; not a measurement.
{"formula": "BaSr2PdO5", "space_group": "Immm", "property": "phonon spectrum", "method": {"name": "harmonic phonons by finite displacements in r²SCAN", "program": "Our DFT code for the forces and phonopy 4.13 for the interpolation, with our own scripts for the force constants and sums", "known_error": "In our tests of r²SCAN, 11 of 136 crystals with a measured structure had an imaginary mode, and in 7 crystals whose lowest mode was at 20i to 73i cm⁻¹, VASP's lay within 9 cm⁻¹ of it."}, "notes": ["The force constants are from frozen waves at 5 distinct wavevectors, on a superlattice that is at least 7 Å across.", "The electrons are smeared by 0.15 eV, which weakens any anomaly that comes from the Fermi surface.", "The zone's boundary is listed only where a wave doubles the cell.", "In a metal an imaginary mode can depend on the functional: in our test on a compound without moments, one of about 70i cm⁻¹ in r²SCAN was a real 75 in PBEsol.", "The k-points can move a metal's low modes far: in our tests a denser mesh raised one by half in one metal, and made a large imaginary one real in another.", "The dispersion's lines are in the reciprocal axes of the conventional cell, and run from Γ up to the wave that doubles the primitive cell. A point with * is interpolated, which is least sure for the lowest branches, and can make a real mode imaginary. On a superlattice under 10 Å across, a low mode with * can be off by half or more, as one was in our test of HfVGe.", "A negative frequency is an imaginary one.", "Wavevectors q are in the reciprocal axes of the conventional cell."], "caution": "Some of these results are doubtful; see the notes after them.", "values": {"has_imaginary_modes": true, "most_imaginary_frequency_cm-1": -339, "most_imaginary_at": "q = (1/2, 0, 1/2)", "highest_frequency_cm-1": 763, "optical_frequencies_at_gamma_cm-1": [-248, 54, 92, 112, 132, 148, 155, 168, 176, 181, 198, 269, 272, 273, 284, 298, 348, 362, 385, 464, 508, 509, 552, 558], "frequencies_at_zone_boundary_cm-1": {"q = (1/2, 0, 1/2)": [-339, -102, 77, 89, 109, 130, 142, 149, 161, 171, 177, 178, 197, 213, 270, 280, 306, 320, 322, 340, 356, 428, 478, 502, 529, 546, 763], "q = (1/2, 1/2, 0)": [-322, -98, 83, 83, 101, 118, 125, 161, 165, 188, 191, 191, 204, 228, 260, 307, 313, 315, 327, 334, 341, 411, 472, 527, 528, 528, 762], "q = (0, 0, 1)": [-249, 44, 70, 86, 91, 92, 97, 110, 125, 138, 159, 180, 184, 196, 259, 273, 292, 295, 308, 351, 379, 388, 488, 499, 545, 558, 572], "q = (0, 1/2, 1/2)": [-221, 46, 67, 86, 86, 95, 114, 133, 156, 157, 157, 167, 178, 212, 257, 263, 278, 314, 338, 341, 354, 368, 469, 523, 535, 557, 558]}, "dispersion_cm-1": {"(ζ, 0, 0)": {"ζ = 0": [-248, 0, 0, 0, 54, 92, 112, 132, 148, 155, 168, 176, 181, 198, 269, 272, 273, 284, 298, 348, 362, 385, 464, 508, 509, 552, 558], "ζ = 1/2*": [-339, -101, 77, 88, 107, 136, 143, 145, 163, 177, 178, 179, 182, 219, 268, 282, 310, 319, 324, 329, 359, 431, 477, 502, 525, 549, 763], "ζ = 1": [-249, 44, 70, 86, 91, 92, 97, 110, 125, 138, 159, 180, 184, 196, 259, 273, 292, 295, 308, 351, 379, 388, 488, 499, 545, 558, 572]}, "(0, ζ, 0)": {"ζ = 0": [-248, 0, 0, 0, 54, 92, 112, 132, 148, 155, 168, 176, 181, 198, 269, 272, 273, 284, 298, 348, 362, 385, 464, 508, 509, 552, 558], "ζ = 1/2*": [-221, 44, 67, 79, 94, 94, 114, 141, 141, 156, 160, 164, 188, 207, 260, 260, 280, 314, 335, 347, 354, 364, 469, 522, 545, 548, 558], "ζ = 1": [-249, 44, 70, 86, 91, 92, 97, 110, 125, 138, 159, 180, 184, 196, 259, 273, 292, 295, 308, 351, 379, 388, 488, 499, 545, 558, 572]}, "(0, 0, ζ)": {"ζ = 0": [-248, 0, 0, 0, 54, 92, 112, 132, 148, 155, 168, 176, 181, 198, 269, 272, 273, 284, 298, 348, 362, 385, 464, 508, 509, 552, 558], "ζ = 1/2*": [-249, 39, 44, 60, 77, 101, 105, 119, 136, 136, 158, 172, 194, 199, 265, 273, 285, 290, 304, 350, 369, 388, 473, 506, 523, 558, 565], "ζ = 1": [-249, 44, 70, 86, 91, 92, 97, 110, 125, 138, 159, 180, 184, 196, 259, 273, 292, 295, 308, 351, 379, 388, 488, 499, 545, 558, 572]}}, "density_of_states": {"bin_width_cm-1": 40, "percent_of_modes": [0, 5, 12, 10, 14, 5, 5, 11, 8, 4, 1, 2, 5, 8, 1, 1, 0, 1, 1, 0], "percent_imaginary": 5.1}, "mean_frequency_cm-1": null, "zero_point_energy_meV_per_atom": null, "vibrational_entropy_J_per_K_mol_atoms": null, "isochoric_heat_capacity_J_per_K_mol_atoms": null}, "structure": {"cell": {"a": 3.949, "b": 5.943, "c": 11.705}, "sites": [["Ba", "2a", 0, 0, 0], ["Sr", "4j", 0.5, 0, 0.2895], ["Pd", "2c", 0.5, 0.5, 0], ["O", "2d", 0.5, 0, 0.5], ["O", "8l", 0, 0.2356, 0.3726]], "relaxed_in": "r²SCAN", "starting_structure": "a calculated one, made by putting other elements into a structure from the Materials Project or the Crystallography Open Database and relaxing it with the learned potential PET-OMat"}, "ground_state": {"method": "r²SCAN", "program": "our DFT code", "energy_above_hull_meV_per_atom": 28, "magnetic_order": "none"}, "notes_on_the_results": {"notes": ["The imaginary modes weren't calculated again with more k-points, although too few can make one where the bands are steep.", "There are imaginary modes at 5 of the 5 wavevectors that were calculated. The lowest calculated mode is 339i cm⁻¹ at q = (1/2, 0, 1/2). It has 100% of its kinetic energy on O, and moves the atoms mostly along b. O moves furthest. So the crystal, as calculated, would distort at 0 K.", "The sums over the modes don't count as values, since they need every mode to be real. With every imaginary mode, which is 5.1% of all, taken as a real one of the same size, the sums over the zone give a mean frequency of 272 cm⁻¹, a zero-point energy of 50.5 meV per atom, and at 298 K an entropy of 25.2 and a heat capacity of 21.1 J/(K·mol of atoms). The lowest gap in the spectrum runs from 431 to 464 cm⁻¹.", "It's calculated as a metal, without LO–TO splitting, so if the real crystal has a gap, the top of each band of modes may be too low.", "The remaining notes are on the crystal's structure and ground state.", "The ground state's bands, in r²SCAN, touch or overlap only slightly, and that functional can close a real gap."]}, "run_times": {"this_property": ["Our DFT code, r²SCAN single point (9 atoms, 480 k-points): 24 s on 4 vCPUs (AMD EPYC).", "Our DFT code, r²SCAN single point, 45 runs: from 13 s (9 atoms, 480 k-points) to 47 s (18 atoms, 240 k-points) on 16 vCPUs (AMD EPYC), summing to 21 min.", "phonopy, phonon spectrum and thermal properties from given force constants (9 atoms): 2 s on 4 vCPUs (Intel Xeon).", "phonopy, phonon density of states from given force constants (9 atoms): 1 s on 4 vCPUs (Intel Xeon).", "phonopy, phonon dispersion from given force constants (9 atoms): 1 s on 4 vCPUs (Intel Xeon).", "Together these used 5.5 vCPU-hours."]}}